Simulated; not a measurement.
{"formula": "V5S6", "space_group": "P-31c", "property": "dielectric response", "method": {"name": "PBEsol+U (U = 2.4 eV on V) perturbation theory, at 0 K", "program": "dft", "known_error": "In our tests of PBEsol on magnetic insulators, nearly all with a U, the electronic permittivity was typically 17% above the measured one (17 crystals, whose mean errors ran from 5 to 40%), and the static one typically 15% off, mostly too high, and at worst by about 43% (19, many measured at room temperature)."}, "notes": ["HSE06, or a U, can also open a gap in a crystal that is really a metal, and an insulator's response then doesn't apply to it.", "The remaining notes are on the crystal's structure and ground state.", "A non-collinear magnetic order, of which none was calculated, may be lower.", "Without a U, r²SCAN can turn an insulating sulfide or selenide with moments into a metal, as r²SCAN did GaV₄S₈ in our tests, though most such metals had no gap in HSE06 either.", "r²SCAN can give a metal moments that are too large, or that the real one lacks, and can choose the wrong order.", "r²SCAN's large moments on V made several metals' volumes over 5% too large in our tests."], "caution": "Some of these results are doubtful; see the notes after them.", "values": {"static_permittivity": null, "electronic_permittivity": null, "ionic_permittivity": null, "refractive_index": null, "principal_refractive_indices": null, "birefringence": null, "reflectance_below_the_gap": null, "electronic_polarisability_Å3_per_formula_unit": null, "static_permittivity_tensor": null, "electronic_permittivity_tensor": null, "born_charges_e": null, "infrared_active_frequencies_cm-1": null, "permittivity_that_each_adds": null, "other_optical_frequencies_cm-1": null, "highest_polar_longitudinal_frequency_cm-1": null}, "structure": {"cell": {"a": 5.998, "c": 11.537}, "sites": [["V", "2a", 0, 0, 0.25], ["V", "2b", 0, 0, 0], ["V", "2c", "1/3", "2/3", 0.25], ["V", "4f", "1/3", "2/3", 0.5058], ["S", "12i", 0.0041, 0.336, 0.124]], "relaxed_in": "r²SCAN", "starting_structure": "a guess, made by putting other elements into another crystal's structure, and relaxing or resizing it with learned potentials"}, "ground_state": {"method": "r²SCAN", "program": "dft", "energy_above_hull_meV_per_atom": 0, "magnetic_order": "ferrimagnetic", "kind_of_order_is_decided_in_this_method": false}, "notes_on_the_results": {"notes": ["No permittivity is given. In r²SCAN the gap is under 0.3 eV, so the crystal was relaxed again in PBEsol+U, with a U of 2.4 eV on V. These results are for that crystal, and the structure that is given is the one from which it began. The new cell is 0.1% smaller. In PBEsol+U the crystal has no gap, so it screens a steady field completely.", "The crystal has no gap in r²SCAN, and a separate run found one of 0.44 eV in HSE06.", "The remaining notes are on the crystal's structure and ground state.", "The magnetic order is undecided, since the lowest states are too close to rank with confidence.", "In its magnetic order, a distortion shifts atoms by up to 0.01 Å, which is averaged out in the structure that is given."]}, "run_times": {"this_property": ["r²SCAN+U single point, 4 runs (22 atoms, spin-polarised): from 24 s (18 k-points, light settings) to 46 s (32 k-points) on 4 vCPUs (AMD EPYC), summing to 2.3 min.", "r²SCAN+U single point (22 atoms, 320 k-points, spin-polarised): 60 s on 16 vCPUs (AMD EPYC).", "r²SCAN+U search for the lowest filling of the orbitals, 2 runs (22 atoms, 12 k-points, spin-polarised, light settings): 33 to 42 s each on 4 vCPUs (AMD EPYC).", "r²SCAN+U relaxation (22 atoms, 150 k-points, spin-polarised, 6 steps): 62 s on 16 vCPUs (AMD EPYC).", "PBEsol+U single point, 4 runs (22 atoms, spin-polarised): from 18 s (18 k-points, light settings) to 41 s (32 k-points) on 4 vCPUs (AMD EPYC), summing to 2.0 min.", "PBEsol+U single point (22 atoms, 320 k-points, spin-polarised): 43 s on 16 vCPUs (AMD EPYC).", "PBEsol+U search for the lowest filling of the orbitals, 2 runs (22 atoms, 12 k-points, spin-polarised, light settings): 23 to 25 s each on 4 vCPUs (AMD EPYC).", "PBEsol+U relaxation (22 atoms, 150 k-points, spin-polarised, 9 steps): 81 s on 16 vCPUs (AMD EPYC).", "PBEsol+U single point with band energies, 3 runs (22 atoms, 320 k-points, spin-polarised): from 42 s (bands at 9 k-points) to 60 s (bands at 72 k-points) on 16 vCPUs (AMD EPYC), summing to 2.4 min.", "Together these used 2.2 vCPU-hours."]}}